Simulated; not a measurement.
{"formula": "BaYZn3GaO7", "space_group": "P6_3mc", "property": "Bader charges", "method": {"name": "r²SCAN, with Bader's analysis of the density", "program": "our DFT code", "known_error": "In our tests on over 100 crystals, our DFT code's and VASP's mean charges of an element differed by 0.01 e in the median, and by about 0.3 e at most, in perchlorates, where our DFT code's match a calculation with all the electrons."}, "notes": ["Sites are numbered by element in the order of the structure's list, and are given only where an element's atoms differ by 0.05 e or more.", "A Bader charge is not an oxidation state: in a salt it's usually smaller, and in an alloy it also counts how the atoms share the space.", "Our own script averages the atoms' charges, and gives any maximum of the density on a bond between two like atoms of a non-metal or metalloid to those atoms.", "The remaining notes are on the crystal's structure and ground state.", "The gap in r²SCAN is typically 20 to 30% too narrow, by our tests."], "structure": {"cell": {"a": 6.336, "c": 10.304}, "sites": [["Ba", "2b", "1/3", "2/3", 0], ["Y", "2b", "1/3", "2/3", 0.3488], ["Zn", "6c", 0.1708, 0.8292, 0.6643], ["Ga", "2a", 0, 0, 0.4137], ["O", "2a", 0, 0, 0.2326], ["O", "6c", 0.1588, 0.8412, 0.4719], ["O", "6c", 0.4929, 0.5071, 0.2144]], "relaxed_in": "r²SCAN", "starting_structure": "a calculated one from the Materials Project"}, "values": {"mean_charges_e": {"Ba": 1.61, "Y": 2.26, "Zn": 1.26, "Ga": 1.89, "O": -1.36}, "charges_of_unlike_sites_e": {"O1": -1.31, "O2": -1.38, "O3": -1.36}, "mean_basin_volumes_Å3": {"Ba": 25.3, "Y": 12.4, "Zn": 10.6, "Ga": 8.7, "O": 14.4}}, "ground_state": {"method": "r²SCAN", "program": "our DFT code", "energy_above_hull_meV_per_atom": 0, "magnetic_order": "none"}, "run_times": {"this_property": ["Our DFT code, r²SCAN single point with Bader charges (26 atoms, 144 k-points): 47 s on 4 vCPUs (AMD EPYC)."]}}